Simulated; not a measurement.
{"formula": "Cs6InAs3", "space_group": "P2_1/m", "property": "Bader charges", "method": {"name": "r²SCAN+rVV10, with Bader's analysis of the density", "program": "our DFT code", "known_error": "In our tests on over 100 crystals, our DFT code's and VASP's mean charges of an element differed by 0.01 e in the median, and by about 0.3 e at most, in perchlorates, where our DFT code's match a calculation with all the electrons."}, "notes": ["Sites are numbered by element in the order of the structure's list, and are given only where an element's atoms differ by 0.05 e or more.", "A Bader charge is not an oxidation state: in a salt it's usually smaller, and in an alloy it also counts how the atoms share the space.", "Our own script averages the atoms' charges, and gives any maximum of the density on a bond between two like atoms of a non-metal or metalloid to those atoms.", "The remaining notes are on the crystal's structure and ground state.", "The gap in r²SCAN+rVV10 is typically 20 to 30% too narrow, by our tests."], "structure": {"cell": {"a": 10.403, "b": 6.306, "c": 12.141, "beta": 101.38}, "sites": [["Cs", "2e", 0.0389, 0.25, 0.0748], ["Cs", "2e", 0.055, 0.25, 0.4529], ["Cs", "2e", 0.3718, 0.25, 0.985], ["Cs", "2e", 0.3852, 0.25, 0.3261], ["Cs", "2e", 0.4055, 0.25, 0.6374], ["Cs", "2e", 0.7443, 0.25, 0.2163], ["In", "2e", 0.8285, 0.25, 0.7225], ["As", "2e", 0.0824, 0.25, 0.7712], ["As", "2e", 0.6872, 0.25, 0.8808], ["As", "2e", 0.71, 0.25, 0.5119]], "relaxed_in": "r²SCAN+rVV10", "starting_structure": "a measured one from the Crystallography Open Database"}, "values": {"mean_charges_e": {"Cs": 0.67, "In": 0.43, "As": -1.48}, "charges_of_unlike_sites_e": {"As1": -1.46, "As2": -1.51, "As3": -1.48}, "mean_basin_volumes_Å3": {"Cs": 37.7, "In": 27.7, "As": 45.4}}, "ground_state": {"method": "r²SCAN+rVV10", "program": "our DFT code", "energy_above_hull_meV_per_atom": 0, "magnetic_order": "none"}, "run_times": {"this_property": ["Our DFT code, r²SCAN+rVV10 single point with Bader charges (20 atoms, 48 k-points): 24 s on 16 vCPUs (AMD EPYC)."]}}